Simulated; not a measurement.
{"formula": "AgBiS2", "space_group": "R-3m", "property": "point defect", "of": {"defect": "F on S's site"}, "method": {"name": "r²SCAN supercell at one k-point, searched from several starting structures in PBEsol, corrected for its size, and set against HSE06's band edges", "program": "VASP 6.6.1, with our DFT code for the band edges and the permittivity, and pydefect 0.10.1 for the correction"}, "notes": ["Charges from +1 to −1 were calculated, in a supercell of 48 atoms whose images lie 10.5 Å apart. There, at one mean-value k-point, away from Γ, VASP relaxed twelve defect structures with PBEsol, and then, with r²SCAN, the best at each charge that the defect held. A relaxation stops, often at its first step in the second functional, once it is predicted to gain under 4 meV more in the first or 8 meV in the second, and that gain is counted. One that runs out of steps may have up to 50 meV left. The size correction (after Kumagai and Oba) uses a static permittivity of 34 to 116 by axis.", "F₂ is taken as no richer than at 1000 K and 1 bar, and all else is at 0 K.", "The remaining notes are on the crystal's structure and ground state.", "A measured crystal that otherwise matches it is reported with a distortion to a lower symmetry, which the calculated one lacks.", "A real form can lie above another if it is made at high pressure or temperature. DFT can also misrank two forms, as r²SCAN puts rutile above anatase, and hcp Co above bcc.", "r²SCAN puts Cu's and Ag's filled d levels too high, so such a compound's gap is typically 0.6 to 1.1 eV too narrow, and can close.", "With spin–orbit coupling a gap in r²SCAN is usually too narrow, so it needn't be nearer the real one than the gap without."], "caution": "Some of these results are doubtful; see the notes after them.", "values": {"host_band_gap_eV": 1.11, "stable_charges": [1, -1], "further_charges_may_be_stable": true, "transition_levels": [{"charges": "+1/-1", "above_valence_band_eV": 1.02, "below_conduction_band_eV": 0.09}], "formation_energy_with_fermi_level_at_valence_band_top_eV": {"+1": 0.15, "-1": 2.18}, "formation_energy_with_fermi_level_in_mid_gap_eV": 0.7, "growth_for_these_energies": {"favours_the_defect": "most", "chemical_potentials_from_elements_at_0_K_eV": {"F": -3.31, "S": -0.38}, "in_equilibrium_with": ["the phases into which the crystal would decompose, in its place", "elemental Ag", "solid Ag₂S from the Materials Project", "solid AgBi₃S₅ from the Materials Project", "solid BiF₃ from the Materials Project"]}}, "structure": {"cell": {"a": 4.027, "c": 19.014}, "sites": [["Ag", "3a", 0, 0, 0], ["Bi", "3b", 0, 0, 0.5], ["S", "6c", 0, 0, 0.2524]], "relaxed_in": "r²SCAN", "starting_structure": "a measured one from the Crystallography Open Database"}, "ground_state": {"method": "r²SCAN", "program": "our DFT code", "energy_above_hull_meV_per_atom": 10, "magnetic_order": "none"}, "notes_on_the_results": {"notes": ["Aligned by the mean electrostatic potential, HSE06's valence-band top lies 0.33 eV below r²SCAN's, and its conduction-band bottom level with r²SCAN's, whose gap is 0.77 eV with the supercell's settings. These values leave out spin–orbit coupling, which narrows the ground state's gap by 0.42 eV. Unless it is said below, a deep level stays put while those edges move, so its depth changes by that edge's shift.", "The level (+1/−1) takes more than one electron at once, but there the charge 0 lies 0.09 eV higher by a hydrogen-like estimate, so near that a negative U isn't shown.", "At a charge of +1, it has 3 Bi at 2.54 Å, where S had 3 Ag at 2.79 Å and 3 Bi at 2.84 Å (of which 3 Ag are now 3.11 to 3.18 Å away), and lies 0.5 Å off the site. At a charge of −1, it has 1 Bi at 2.27 Å and 2 Ag at 2.39 to 2.56 Å, where S had 3 Ag at 2.79 Å and 3 Bi at 2.84 Å (of which 1 Ag is now 3.43 Å away and 2 Bi are now 3.24 to 3.41 Å away), and lies 1.0 Å off the site.", "These energies put the crystal 8 meV per atom above its competing phases of other formulas, which is within the functional's error, so it is taken as level with them, which narrows the chemical potentials' range or fixes them.", "The level (+1/−1) lies so near the conduction-band bottom that the charge −1 may not be stable. Only the nearest neighbours are listed, so longer bonds may be left out.", "The remaining notes are on the crystal's structure and ground state.", "The crystal's relaxation began in space group P-3m1 with 12 atoms in the primitive cell, and ended within 0.03 Å of the higher symmetry of space group R-3m.", "The crystal lies 10 meV per atom above another structure of this formula, one from our own calculations in space group P3_121."], "on_the_method": {"known_error": "Twenty donors' levels were 0.15 eV from measured ones on average, but the seven deeper than 0.1 eV were 0.4 off and the worst 1.4; formation energies were 0.5 eV off for Schottky and Frenkel pairs, nearly all in halides, and a like calculation of neutral oxygen vacancies was 0.8 eV off."}}, "run_times": {"this_property": ["Our DFT code, r²SCAN single point (4 atoms, 108 k-points): 5 s on 4 vCPUs (AMD EPYC).", "Our DFT code, HSE06 single point with band energies (4 atoms, 196 k-points, bands at 6 k-points): 70 s on 16 vCPUs (AMD EPYC).", "Our DFT code, HSE06 single point (4 atoms, 196 k-points): 15 s on 16 vCPUs (AMD EPYC).", "Our DFT code, r²SCAN single point with band energies (4 atoms, 196 k-points, bands at 4 k-points): 6 s on 4 vCPUs (AMD EPYC).", "Our DFT code, r²SCAN DFPT Γ-point phonons, permittivity and Born charges with their ground state (4 atoms, 196 k-points, 784-point k-mesh for the density and further k-points of its own for the field's response): 71 s on 4 vCPUs (AMD EPYC).", "Our DFT code, r²SCAN DFPT Γ-point phonons with their ground state (4 atoms, 864 k-points): 16 s on 16 vCPUs (AMD EPYC).", "pydefect, finite-size charge corrections, 10 runs: 2 to 3 s each on 4 vCPUs, summing to 22 s.", "Its runs, timed or not, include those on the perfect crystal, and any on an element, but not those behind its hull of competing phases."]}}